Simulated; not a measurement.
{"formula": "K3Ac2InS6", "space_group": "C2/m", "property": "band gap", "method": {"name": "HSE06, without phonons or spin–orbit coupling, but for the values that name the coupling", "program": "dft", "known_error": "In our tests on 150 semiconductors to which it gave 1 to 4 eV, HSE06 missed the measured gap by 0.3 eV on average, and was up to about 1 eV too narrow in ionic ones."}, "notes": ["The change that spin–orbit coupling makes to the gap is from HSE06 made self-consistent with it.", "In our tests on 16 gaps under 4 eV, HSE06 with the coupling was 0.2 eV narrower than measured on average, and it can be 1 eV narrower in an ionic crystal."], "structure": {"cell": {"a": 7.322, "b": 12.692, "c": 7.745, "beta": 108.45}, "sites": [["K", "2a", 0, 0, 0], ["K", "4g", 0, 0.3329, 0], ["In", "2d", 0, 0.5, 0.5], ["Ac", "4h", 0, 0.1667, 0.5], ["S", "4i", 0.2651, 0, 0.7103], ["S", "8j", 0.2245, 0.3463, 0.7127]], "relaxed_in": "r²SCAN+rVV10", "starting_structure": "a calculated one from the Alexandria database"}, "values": {"band_gap_eV": 2.98, "gap_type": "direct", "valence_top_at": "Γ", "conduction_bottom_at": "Γ", "least_direct_gap_eV": 2.98, "band_gap_with_spin_orbit_eV": 2.9, "least_direct_gap_with_spin_orbit_eV": 2.9}, "ground_state": {"method": "r²SCAN+rVV10", "program": "dft", "energy_above_hull_meV_per_atom": 60, "band_gap_eV": 2.42, "band_gap_with_spin_orbit_eV": 2.34, "magnetic_order": "none"}, "run_times": {"this_property": ["HSE06 single point with band energies (12 atoms, 30 k-points, bands at 7 k-points): 33 s on 16 vCPUs (Intel Xeon).", "HSE06 single point (12 atoms, 18 k-points): 17 s on 16 vCPUs (Intel Xeon).", "HSE06+SOC single point (12 atoms, 18 k-points): 4.5 min on 32 vCPUs (Intel Xeon).", "Together these used 2.6 vCPU-hours."]}}